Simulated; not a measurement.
{"formula": "LuNiSi3", "space_group": "Cmmm", "property": "relaxed structure and ground state", "method": {"name": "r²SCAN0", "program": "dft", "in_general": "The crystal is relaxed with density functional theory in a plane-wave PAW code, using r²SCAN0, a hybrid of r²SCAN with a quarter of exact exchange, with spin. DFT starts from a learned potential's guess (PET-MAD or PET-OMat) where that lies near the starting structure, and from the starting structure too where the guess goes far. A few collinear magnetic orders are tried wherever a moment survives, and the relaxation keeps the starting symmetry unless such an order lowers it. All this is at 0 K, for perfectly ordered crystals, without zero-point energy, spin–orbit coupling, a Hubbard U or long-range dispersion forces. Here r²SCAN relaxes each crystal first and searches its magnetic orders. r²SCAN0 then relaxes it again on a coarser k-mesh, and its energy is corrected to the usual mesh by the change that r²SCAN shows between the two. In HSE06, where we tested it, that leaves an error of about 2 meV per atom in an insulator, and up to 20 in a metal. Where both functionals give a crystal no moments and a gap of over 0.15 eV, and r²SCAN shows that the coarser mesh displaces its structure, that is corrected in the same way.", "caveats": ["Elemental Ni's magnetic order and energy are in doubt, since its d orbitals have several states. In our tests in HSE06, a ferromagnet of lower symmetry lay 0.05 eV per atom below the cubic one that was compared."]}, "notes": ["r²SCAN0 began from r²SCAN's result, and ran on a coarser k-mesh. Its energy is corrected to the usual mesh by the change that r²SCAN shows between the two, which in a metal leaves it uncertain by 5 to 20 meV per atom.", "Elemental Ni's magnetic order and energy are in doubt, since its d orbitals have several states. In our tests in HSE06, a ferromagnet of lower symmetry lay 0.05 eV per atom below the cubic one that was compared."], "values": {"volume_Å3_per_atom": 15.46, "density_g_per_cm3": 6.83, "formation_energy_eV_per_atom": -0.676, "band_gap_eV": 0.0, "magnetic_order": "none"}, "structure": {"cell": {"a": 3.863, "b": 20.669, "c": 3.872}, "sites": [["Lu", "4i", 0, 0.1691, 0], ["Ni", "4j", 0, 0.3893, 0.5], ["Si", "4i", 0, 0.4434, 0], ["Si", "4j", 0, 0.0567, 0.5], ["Si", "4j", 0, 0.2821, 0.5]], "relaxed_in": "r²SCAN0", "starting_structure": "a calculated one, made by putting other elements into a structure from the Materials Project or the Crystallography Open Database and relaxing it with the learned potential PET-OMat", "before_relaxation": {"space_group": "Cmmm", "cell": {"a": 3.9, "b": 20.85, "c": 3.896}, "sites": [["Lu", "4i", 0, 0.1686, 0], ["Ni", "4j", 0, 0.3879, 0.5], ["Si", "4i", 0, 0.4437, 0], ["Si", "4j", 0, 0.0565, 0.5], ["Si", "4j", 0, 0.2814, 0.5]]}}, "notes_on_the_results": {"notes": ["Relaxed LuNiSi₃: space group Cmmm, 10 atoms in the primitive cell, 15.46 Å³ per atom, 6.83 g/cm³", "Neighbours: Lu has 10 Si (4 at 2.91, 4 at 3.02 and 2 at 3.03 Å) and 4 Ni at 2.99 Å. Ni has 5 Si (1 at 2.21, 2 at 2.23 and 2 at 2.24 Å) and 4 Lu at 2.99 Å. Si1 has 2 Ni at 2.24 Å, 1 Si at 2.34 Å and 2 Lu at 3.02 Å [4 more Si at 2.73 Å]. Si2 has 2 Ni at 2.23 Å, 1 Si at 2.35 Å and 2 Lu at 3.02 Å [4 more Si at 2.73 Å]. Si3 has 1 Ni at 2.21 Å, 2 Si at 2.34 Å and 6 Lu (4 at 2.91 and 2 at 3.03 Å). The shortest Lu–Lu distance is 3.86 Å and Ni–Ni 3.86 Å.", "Formation energy: −0.676 eV per atom, from hcp Lu (space group P6_3/mmc, ferromagnetic in the lowest state that our search found in r²SCAN0, unlike the real metal), fcc Ni (space group Fm-3m, antiferromagnetic in the lowest state that our search found in r²SCAN0, unlike the real metal) and Si (space group Fd-3m).", "Magnetism: no moments. No lower state with moments came from a search in r²SCAN, or from a start with high spins in r²SCAN0.", "r²SCAN had relaxed the crystal to 15.62 Å³ per atom.", "Band gap (r²SCAN0): none, so it is a metal."]}, "run_times": {"this_calculation": ["The learned potential PET-OMat, first guess at the structure, which DFT may not use (10 atoms): 8 s on 4 vCPUs (AMD EPYC).", "r²SCAN single point, 7 runs (10 atoms): from 7 s (100 k-points) to 39 s (640 k-points) on 4 vCPUs (Intel Xeon), summing to 2.6 min.", "r²SCAN relaxation, 2 runs (10 atoms): 10 s (640 k-points, 4 steps) and 11 s (240 k-points, 5 steps) on 16 vCPUs.", "r²SCAN0 single point, 3 runs (10 atoms, 100 k-points): from 56 s to 2.6 min (spin-polarised) on 16 vCPUs (AMD EPYC), summing to 6.0 min.", "r²SCAN0 relaxation (10 atoms, 100 k-points, 5 steps): 6.1 min on 16 vCPUs (Intel Xeon).", "Together these used 3.5 vCPU-hours."]}}